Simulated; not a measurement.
{"formula": "La4YN4", "space_group": "C2/m", "property": "electric field gradients and quadrupole couplings", "method": {"name": "r²SCAN", "program": "dft", "known_error": "In our tests on 74 crystals, none a known magnet or with a U, 83 quadrupole couplings lay typically 10% from the measured ones, but small ones can be far off, and in four salts with nearly degenerate d orbitals Fe's Mössbauer splittings were mostly 1.6 to 3 times too large."}, "notes": ["The gradients are for atoms at rest. Vzz is the tensor's principal value of largest size. A coupling is the size of eQVzz/h, for the isotope's tabulated quadrupole moment Q (Stone, IAEA, INDC(NDS)-0833, 2021). A site's number counts its element's sites in the structure's order.", "The gradients are those of the magnetic state, whose order, uneven filling of the orbitals or slight distortion can give a site a gradient or an asymmetry that the structure's symmetry forbids. Where it makes a site's atoms differ, the largest is given. An NQR line leaves out the hyperfine field of that order, which would split it."], "caution": "Some of these results are doubtful; see the notes after them.", "structure": {"cell": {"a": 12.287, "b": 3.649, "c": 9.188, "beta": 120.5}, "sites": [["La", "4i", 0.207, 0, 0.8132], ["La", "4i", 0.3964, 0, 0.6225], ["Y", "2a", 0, 0, 0], ["N", "4i", 0.1889, 0, 0.2895], ["N", "4i", 0.4027, 0, 0.0874]], "relaxed_in": "r²SCAN", "starting_structure": "a calculated one from the Alexandria database"}, "values": {"sites": {"La1": {"Vzz_1e21_V_per_m2": 13.6, "asymmetry": 0.48, "isotope": "139La", "quadrupole_coupling_size_MHz": 67.8, "highest_NQR_line_MHz": 14.2}, "La2": {"Vzz_1e21_V_per_m2": -14.5, "asymmetry": 0.26, "isotope": "139La", "quadrupole_coupling_size_MHz": 72.3, "highest_NQR_line_MHz": 15.4}, "Y": {"Vzz_1e21_V_per_m2": 1.48, "asymmetry": 0.4}, "N1": {"Vzz_1e21_V_per_m2": 1.24, "asymmetry": 0.45, "Vzz_axis": "towards a neighbouring Y", "isotope": "14N", "quadrupole_coupling_size_MHz": 0.612, "highest_NQR_line_MHz": 0.528}, "N2": {"Vzz_1e21_V_per_m2": -1.25, "asymmetry": 0.09, "Vzz_axis": "towards a neighbouring La", "isotope": "14N", "quadrupole_coupling_size_MHz": 0.62, "highest_NQR_line_MHz": 0.479}}}, "ground_state": {"method": "r²SCAN", "program": "dft", "energy_above_hull_meV_per_atom": 39, "magnetic_order": "antiferromagnetic"}, "notes_on_the_results": {"notes": ["By Löwdin's projections, N1's p orbital along the axis of Vzz holds 1.37 electrons, and the two across it 1.37 each on average; N2's p orbital along the axis of Vzz holds 1.38 electrons, and the two across it 1.38 each on average. These counts move charge from anions to cations, so they compare only between sites with like neighbours, and to about 0.03 electron. In our tests an imbalance of under 0.2 electron followed the gradient poorly.", "At La1, La2 and Y, a coarser mesh of k-points may change the gradient by up to a quarter, or by 0.04 × 10²¹ V/m² where it is small.", "The remaining notes are on the crystal's structure and ground state.", "Each spin is spread over several atoms or lies between them. The spin density's absolute value adds up to 0.88 μB per formula unit, and the moments within atomic spheres, without their signs, to 0.12. The state that counts as parallel spins has a net moment of 1.07 μB per formula unit. DFT often gives a metal weak moments that the real one lacks, so this one's may not be real."]}, "run_times": {"this_property": ["r²SCAN single point with electric field gradients, 2 runs (18 atoms, spin-polarised): 55 s (240 k-points) and 9.4 min (560 k-points) on 16 vCPUs (Intel Xeon).", "r²SCAN single point (18 atoms, 288 k-points, spin-polarised): 1.9 min on 16 vCPUs (Intel Xeon).", "Together these used 3.3 vCPU-hours."]}}